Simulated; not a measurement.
{"formula": "VMnAlC", "space_group": "P-3m1", "property": "electric field gradients and quadrupole couplings", "method": {"name": "r²SCAN", "program": "dft", "known_error": "In our tests on 74 crystals, none a known magnet or with a U, 83 quadrupole couplings lay typically 10% from the measured ones, but small ones can be far off, and in four salts with nearly degenerate d orbitals Fe's Mössbauer splittings were mostly 1.6 to 3 times too large."}, "notes": ["The gradients are for atoms at rest. Vzz is the tensor's principal value of largest size. A coupling is the size of eQVzz/h, for the isotope's tabulated quadrupole moment Q (Stone, IAEA, INDC(NDS)-0833, 2021). A site's number counts its element's sites in the structure's order.", "The gradients are those of the magnetic state, whose order, uneven filling of the orbitals or slight distortion can give a site a gradient or an asymmetry that the structure's symmetry forbids. Where it makes a site's atoms differ, the largest is given. An NQR line leaves out the hyperfine field of that order, which would split it.", "The remaining notes are on the crystal's structure and ground state.", "r²SCAN can give a metal moments that are too large, or that the real one lacks, and can choose the wrong order."], "caution": "Some of these results are doubtful; see the notes after them.", "values": {"sites": {"V": {"Vzz_1e21_V_per_m2": 0.91, "asymmetry": 0.0, "isotope": "51V", "quadrupole_coupling_size_MHz": 1.14, "highest_NQR_line_MHz": 0.245}, "Mn": {"Vzz_1e21_V_per_m2": 0.11, "asymmetry": 0.0, "isotope": "55Mn", "quadrupole_coupling_size_MHz": 0.908, "highest_NQR_line_MHz": 0.272}, "Al": {"Vzz_1e21_V_per_m2": -2.99, "asymmetry": 0.0, "Vzz_axis": "along c", "isotope": "27Al", "quadrupole_coupling_size_MHz": 10.6, "highest_NQR_line_MHz": 3.18}, "C1": {"Vzz_1e21_V_per_m2": 0.21, "asymmetry": 0.0}, "C2": {"Vzz_1e21_V_per_m2": 0.42, "asymmetry": 0.0}}}, "structure": {"cell": {"a": 2.873, "c": 12.943}, "sites": [["V", "2d", "1/3", "2/3", 0.0873], ["Mn", "2d", "1/3", "2/3", 0.4165], ["Al", "2d", "1/3", "2/3", 0.7471], ["C", "1a", 0, 0, 0], ["C", "1b", 0, 0, 0.5]], "relaxed_in": "r²SCAN", "starting_structure": "a calculated one from the Open Quantum Materials Database"}, "ground_state": {"method": "r²SCAN", "program": "dft", "energy_above_hull_meV_per_atom": 65, "magnetic_order": "ferromagnetic", "kind_of_order_is_decided_in_this_method": false}, "notes_on_the_results": {"notes": ["By Löwdin's projections, Al's p orbital along the axis of Vzz holds 0.99 electrons, and the two across it 0.72 each on average. These counts move charge from anions to cations, so they compare only between sites with like neighbours, and to about 0.03 electron. In our tests such counts followed large changes of a gradient, but not always those of about 10%.", "At V, Mn, C1 and C2, a coarser mesh of k-points may change the gradient by up to a quarter, or by 0.04 × 10²¹ V/m² where it is small.", "The remaining notes are on the crystal's structure and ground state.", "The magnetic order is undecided, since the lowest states are too close to rank with confidence."]}, "run_times": {"this_property": ["r²SCAN single point with electric field gradients, 2 runs (8 atoms, spin-polarised): 30 s (2,420 k-points) and 41 s (4,500 k-points) on 16 vCPUs (AMD EPYC).", "r²SCAN single point (8 atoms, 1,156 k-points, spin-polarised): 22 s on 16 vCPUs (AMD EPYC).", "Together these used 25 vCPU-minutes."]}}